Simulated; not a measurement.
{"material": "amorphous Hf₂Nb₂O₉ on Si₃Ge", "family": "amorphous insulators on silicon, germanium and other cubic channels", "design": {"channel": "Si3Ge", "host": "Hf", "guest": "Nb", "share": 0.5, "nitrogen": 0}, "what": "one periodic stack of amorphous Hf₂Nb₂O₉ and Si₃Ge(001), with two interfaces", "formula": "Hf18Nb18Ge24O97Si64", "method": "A stack is periodic, with two abrupt interfaces on Si₃Ge(001), and has no native oxide, interlayer, hydrogen or fixed charge. The insulator has just enough extra anions to take the electrons of the faces' cut bonds. The channel is an unstrained, ordered cell of eight atoms, and not a random alloy. The insulator was melted and quenched between the faces by the learned potential PET-MAD, with every mass set to 25 u, under restraints that keep the channel whole, its back bonds free of anions, the anions apart and the film unpolarised. Then r²SCAN relaxed it for up to about eight steps at one k-point, with the channel's inner planes held, and lined up the two sides by the potentials at their atoms. The insulator's edges are medians over 6 cells of the glass alone, which PET-MAD quenched and r²SCAN relaxed. They are from PBE0 with 1/ε∞ of exact exchange, in one snapshot of PET-MAD's zero-point and 300 K vibrations. The channel's edges are HSE06's at r²SCAN's lattice, with the valence edge raised as spin–orbit coupling raises r²SCAN's. The code is our DFT code, but for the channel's lattice and spin–orbit shift and the glass's ε∞, which are VASP's.", "check_against_measurements": {"summary": "This method failed its check, against internal photoemission from one group on 12 channels and photoemission from seven groups on silicon. Between channels, a change in the insulator's conduction edge over the channel's valence edge was 0.68 eV off (root mean square), where 0.5 was allowed and predicting no change gives 0.70. A change of insulator was 0.69 eV off for electrons, against 0.64, and 0.87 for holes, against 0.92. Without silica, both were about twice as far off as predicting no change. Against internal photoemission, the conduction edges of insulators other than silica lay 0.5 eV too low on silicon, on average, and 0.5 eV too high on germanium. Barriers for holes were 0.7 eV too high on average, and Al₂O₃'s and HfO₂'s on silicon 0.9 to 2.3 eV too high. Nine of the alloy channels weren't compared, SiGe among them. The channel's gap, which the barrier for electrons subtracts, is unchecked, as are the density, the permittivity and the bonds.", "properties": {}}, "caveats": ["The potential feels no long-range field, and it sets where the ions near the interface end up, and so the interface's dipole. Melting eight pairs again in r²SCAN moved their mean barriers by up to 0.7 eV, and the standard errors leave that out.", "A stack has a gap if r²SCAN gives it over 0.3 eV at its one k-point. The others are averaged in, and the mean is unsound if they are the majority.", "By our own rule, a cell is partly crystallised if its cations' strongest Bragg peak is over half a perfect crystal's. Glassy ones have 0.15 to 0.4 of it, and some lie between.", "The hybrid's gaps of these glasses can miss those of real films by about 2 eV either way. Silica's is 9.9 eV against a measured 8.9 (Afanas'ev and Stesmans, 2000)."], "against_photoemission": "This very pair wasn't compared. In the check's Al₂Hf₂O₇ on Si, the insulator's conduction edge over the channel's valence edge is 0.76 eV below one group's measured value, and the barrier for holes is 1.77 eV above one group's measured value. In the check's HfO₂ on Si, the insulator's conduction edge over the channel's valence edge is 0.65 eV below the median of 3 series of measurements (whose values span 0.1 eV), and the barrier for holes is 1.12 eV above the median of 6 series of measurements (whose values span 0.6 eV). In the check's Hf₀.₇Si₀.₃O₂ on Si, the insulator's conduction edge over the channel's valence edge is 0.37 eV below the median of 2 series of measurements (whose values span 0.5 eV), and the barrier for holes is 1.20 eV above the median of 2 series of measurements (whose values span 0.6 eV). In the check's Hf₀.₉Si₀.₁O₂ on Si, the insulator's conduction edge over the channel's valence edge is 0.25 eV below one group's measured value, and the barrier for holes is 0.63 eV above one group's measured value. This design may miss by another amount.", "this_stack": {"electron_barrier_ev": 0.988, "hole_barrier_ev": 3.581, "r2scan_gap_at_one_k_point_ev": 0.883}, "mean_of_all_stacks": {"electron_barrier_ev": 0.735, "hole_barrier_ev": 3.835, "percent_with_a_gap": 60.0}, "partly_crystallised": false, "strongest_bragg_peak_of_the_cations": 0.358, "mean_atom_of_the_channel_faces": {"bonds_to_insulator_anions": 2.125, "bonds_to_insulator_cations": 0.0, "bonds_along_the_face": 0.0, "share_with_under_four_bonds": 0.0}, "largest_force_left_ev_angstrom": 0.298, "quench_ps": 13.8, "structure_from_learned_potential": {"lattice_angstrom": [[10.99, 0.0, 0.0], [0.0, 10.99, 0.0], [0.0, 0.0, 34.925]], "sites_fractional": [["Si", 0.9732, 0.9713, 0.3962], ["Si", 0.2197, 0.2703, 0.4054], ["Si", 0.9765, 0.4897, 0.3956], ["Si", 0.2866, 0.7628, 0.3939], ["Si", 0.472, 0.9833, 0.396], ["Si", 0.7827, 0.2731, 0.3961], ["Si", 0.532, 0.5301, 0.3901], ["Si", 0.7369, 0.7568, 0.396], ["Ge", 0.1187, 0.3819, 0.3558], ["Si", 0.3534, 0.1297, 0.3616], ["Ge", 0.1261, 0.8669, 0.3588], ["Si", 0.3846, 0.6282, 0.352], ["Ge", 0.6299, 0.3689, 0.3564], ["Si", 0.8832, 0.1271, 0.3567], ["Ge", 0.6192, 0.884, 0.3553], ["Si", 0.8679, 0.6313, 0.3571], ["Si", 0.0022, 0.2497, 0.3154], ["Ge", 0.2472, 0.0003, 0.317], ["Si", 0.9989, 0.7473, 0.3167], ["Ge", 0.2515, 0.5018, 0.3152], ["Si", 0.4914, 0.2455, 0.3186], ["Ge", 0.7526, 0.0061, 0.3159], ["Si", 0.5045, 0.7544, 0.3137], ["Ge", 0.7513, 0.5008, 0.3152], ["Si", 0.1236, 0.1264, 0.2753], ["Si", 0.3764, 0.3736, 0.2753], ["Si", 0.1236, 0.6264, 0.2753], ["Si", 0.3764, 0.8736, 0.2753], ["Si", 0.6236, 0.1264, 0.2753], ["Si", 0.8764, 0.3736, 0.2753], ["Si", 0.6236, 0.6264, 0.2753], ["Si", 0.8764, 0.8736, 0.2753], ["Si", 0.9986, 0.0014, 0.2369], ["Si", 0.2514, 0.2486, 0.2369], ["Si", 0.9986, 0.5014, 0.2369], ["Si", 0.2514, 0.7486, 0.2369], ["Si", 0.4986, 0.0014, 0.2369], ["Si", 0.7514, 0.2486, 0.2369], ["Si", 0.4986, 0.5014, 0.2369], ["Si", 0.7514, 0.7486, 0.2369], ["Ge", 0.1236, 0.3736, 0.1975], ["Si", 0.3764, 0.1264, 0.1975], ["Ge", 0.1236, 0.8736, 0.1975], ["Si", 0.3764, 0.6264, 0.1975], ["Ge", 0.6236, 0.3736, 0.1975], ["Si", 0.8764, 0.1264, 0.1975], ["Ge", 0.6236, 0.8736, 0.1975], ["Si", 0.8764, 0.6264, 0.1975], ["Si", 0.9986, 0.2486, 0.1573], ["Ge", 0.2514, 0.0014, 0.1573], ["Si", 0.9986, 0.7486, 0.1573], ["Ge", 0.2514, 0.5014, 0.1573], ["Si", 0.4986, 0.2486, 0.1573], ["Ge", 0.7514, 0.0014, 0.1573], ["Si", 0.4986, 0.7486, 0.1573], ["Ge", 0.7514, 0.5014, 0.1573], ["Si", 0.1236, 0.1264, 0.118], ["Si", 0.3764, 0.3736, 0.118], ["Si", 0.1236, 0.6264, 0.118], ["Si", 0.3764, 0.8736, 0.118], ["Si", 0.6236, 0.1264, 0.118], ["Si", 0.8764, 0.3736, 0.118], ["Si", 0.6236, 0.6264, 0.118], ["Si", 0.8764, 0.8736, 0.118], ["Si", 0.9995, 0.0049, 0.0788], ["Si", 0.2479, 0.2496, 0.0799], ["Si", 0.0014, 0.5011, 0.0788], ["Si", 0.2533, 0.7441, 0.0798], ["Si", 0.5061, 0.997, 0.0792], ["Si", 0.7524, 0.2469, 0.0799], ["Si", 0.4994, 0.5049, 0.0802], ["Si", 0.7437, 0.7557, 0.0781], ["Ge", 0.1187, 0.3664, 0.0386], ["Si", 0.3896, 0.1365, 0.0444], ["Ge", 0.1314, 0.8754, 0.0422], ["Si", 0.3813, 0.6273, 0.0391], ["Ge", 0.6212, 0.3723, 0.0437], ["Si", 0.8787, 0.1341, 0.0383], ["Ge", 0.6026, 0.8604, 0.0341], ["Si", 0.8776, 0.6324, 0.0418], ["Si", 0.967, 0.2819, 0.996], ["Ge", 0.2745, 0.0033, 0.0066], ["Si", 0.9836, 0.7765, 0.0049], ["Ge", 0.2752, 0.4707, 0.0023], ["Si", 0.4912, 0.2674, 0.0015], ["Ge", 0.7574, 0.9929, 0.0006], ["Si", 0.4062, 0.7716, 0.9881], ["Ge", 0.7539, 0.4935, 0.0056], ["O", 0.7697, 0.0171, 0.9492], ["O", 0.0156, 0.2421, 0.9537], ["O", 0.7135, 0.155, 0.6673], ["O", 0.9046, 0.904, 0.7952], ["O", 0.2947, 0.7544, 0.8132], ["O", 0.0477, 0.7813, 0.4646], ["O", 0.7675, 0.7324, 0.9267], ["Hf", 0.642, 0.1129, 0.4713], ["Nb", 0.6265, 0.6417, 0.9219], ["O", 0.3235, 0.9378, 0.7623], ["Nb", 0.7506, 0.6039, 0.7953], ["O", 0.8079, 0.9252, 0.8739], ["Hf", 0.3867, 0.6417, 0.5465], ["O", 0.5443, 0.9694, 0.6235], ["O", 0.4202, 0.5205, 0.8598], ["O", 0.7354, 0.2153, 0.4355], ["Hf", 0.0757, 0.4937, 0.777], ["O", 0.8775, 0.3827, 0.4076], ["O", 0.3926, 0.9235, 0.9768], ["O", 0.6153, 0.7026, 0.6399], ["Nb", 0.6953, 0.1609, 0.7214], ["Hf", 0.4585, 0.8034, 0.6459], ["Nb", 0.8618, 0.5769, 0.5192], ["Nb", 0.6711, 0.6645, 0.5907], ["O", 0.8256, 0.6103, 0.8448], ["O", 0.7448, 0.988, 0.7301], ["O", 0.5222, 0.8274, 0.7069], ["O", 0.6187, 0.6474, 0.4042], ["O", 0.1543, 0.5586, 0.885], ["O", 0.4198, 0.4921, 0.7277], ["O", 0.4243, 0.7798, 0.5873], ["O", 0.8802, 0.4198, 0.4983], ["O", 0.4882, 0.7374, 0.9506], ["O", 0.2511, 0.7182, 0.5152], ["Hf", 0.5511, 0.4009, 0.8473], ["O", 0.5945, 0.0549, 0.5258], ["Hf", 0.1707, 0.669, 0.9334], ["O", 0.8609, 0.3821, 0.9872], ["Hf", 0.4543, 0.1776, 0.5433], ["O", 0.0753, 0.314, 0.7828], ["O", 0.3414, 0.6779, 0.6663], ["O", 0.2607, 0.6828, 0.4322], ["O", 0.5547, 0.768, 0.8853], ["O", 0.503, 0.5022, 0.4356], ["O", 0.5303, 0.254, 0.4898], ["Nb", 0.7564, 0.8803, 0.7719], ["Nb", 0.979, 0.5938, 0.8674], ["O", 0.5635, 0.2709, 0.8865], ["Hf", 0.0547, 0.3909, 0.4802], ["O", 0.3123, 0.2463, 0.7447], ["O", 0.5745, 0.2119, 0.5872], ["O", 0.2822, 0.0226, 0.9092], ["O", 0.7749, 0.7141, 0.7524], ["Nb", 0.2879, 0.9235, 0.8161], ["O", 0.3867, 0.3593, 0.9857], ["Hf", 0.415, 0.8806, 0.9092], ["O", 0.5247, 0.0933, 0.7257], ["O", 0.0378, 0.5766, 0.5112], ["O", 0.6819, 0.7675, 0.8143], ["O", 0.0366, 0.5284, 0.4368], ["O", 0.9595, 0.3923, 0.8499], ["O", 0.6609, 0.5552, 0.9687], ["O", 0.2901, 0.7536, 0.8972], ["O", 0.2529, 0.1194, 0.8143], ["Nb", 0.5741, 0.1324, 0.633], ["O", 0.152, 0.5571, 0.7289], ["Nb", 0.9576, 0.3286, 0.9009], ["O", 0.8829, 0.4788, 0.7803], ["O", 0.9893, 0.9956, 0.4415], ["O", 0.6412, 0.5175, 0.8891], ["Nb", 0.2366, 0.3579, 0.5539], ["O", 0.1312, 0.928, 0.8373], ["Hf", 0.5205, 0.9021, 0.5491], ["O", 0.2264, 0.4701, 0.4836], ["Nb", 0.2695, 0.273, 0.7957], ["Nb", 0.2942, 0.5468, 0.6978], ["Hf", 0.5752, 0.6534, 0.4686], ["O", 0.8197, 0.5827, 0.5727], ["O", 0.9455, 0.4921, 0.9153], ["O", 0.2799, 0.5155, 0.5699], ["O", 0.022, 0.749, 0.9603], ["O", 0.5034, 0.775, 0.5087], ["O", 0.4211, 0.3083, 0.8161], ["Nb", 0.1429, 0.1024, 0.9228], ["Nb", 0.4255, 0.954, 0.7187], ["O", 0.6062, 0.3073, 0.7233], ["O", 0.7031, 0.5797, 0.496], ["O", 0.8652, 0.7522, 0.5065], ["O", 0.1142, 0.2375, 0.8908], ["O", 0.0141, 0.9982, 0.907], ["O", 0.8203, 0.2192, 0.7547], ["Hf", 0.4298, 0.3125, 0.708], ["O", 0.3832, 0.0198, 0.5521], ["O", 0.1762, 0.0876, 0.976], ["O", 0.2054, 0.5145, 0.9594], ["O", 0.8808, 0.8782, 0.9908], ["O", 0.3504, 0.9428, 0.6723], ["O", 0.2363, 0.4618, 0.8059], ["O", 0.4541, 0.5448, 0.502], ["O", 0.536, 0.0281, 0.4357], ["O", 0.0826, 0.3255, 0.5356], ["Hf", 0.4021, 0.3912, 0.4719], ["O", 0.2647, 0.7409, 0.9775], ["O", 0.7301, 0.3209, 0.8241], ["O", 0.8149, 0.2443, 0.9062], ["O", 0.6143, 0.5183, 0.8007], ["O", 0.5728, 0.1977, 0.9696], ["O", 0.7247, 0.7734, 0.4452], ["O", 0.3265, 0.2822, 0.5139], ["Hf", 0.2747, 0.6, 0.8436], ["O", 0.298, 0.4013, 0.6731], ["Nb", 0.1549, 0.661, 0.4761], ["Hf", 0.6496, 0.1594, 0.9193], ["Hf", 0.6301, 0.903, 0.8525], ["O", 0.3819, 0.8694, 0.4083], ["O", 0.3157, 0.2512, 0.5844], ["O", 0.9286, 0.1506, 0.8294], ["Hf", 0.9611, 0.9829, 0.8435], ["O", 0.7845, 0.9925, 0.4822], ["O", 0.9929, 0.7469, 0.8905], ["O", 0.6578, 0.9889, 0.8028], ["O", 0.8654, 0.8616, 0.4038], ["O", 0.6753, 0.8151, 0.5691], ["O", 0.5707, 0.0043, 0.901], ["O", 0.3451, 0.3261, 0.4223], ["O", 0.5493, 0.5741, 0.5717], ["Hf", 0.8839, 0.8676, 0.9274], ["Nb", 0.8748, 0.2943, 0.8025], ["O", 0.1199, 0.2685, 0.4406], ["Nb", 0.8755, 0.8647, 0.4646], ["O", 0.4248, 0.9314, 0.8492], ["O", 0.4563, 0.2097, 0.6603], ["O", 0.0642, 0.6188, 0.8196]]}, "structure_after_r2scan": {"lattice_angstrom": [[10.99, 0.0, 0.0], [0.0, 10.99, 0.0], [0.0, 0.0, 34.925]], "sites_fractional": [["Si", 0.9725, 0.9714, 0.3941], ["Si", 0.2233, 0.2656, 0.4005], ["Si", 0.9784, 0.4868, 0.3917], ["Si", 0.2871, 0.7599, 0.3913], ["Si", 0.4692, 0.9815, 0.3944], ["Si", 0.7843, 0.2717, 0.3938], ["Si", 0.531, 0.5304, 0.3869], ["Si", 0.7348, 0.7568, 0.3932], ["Ge", 0.1211, 0.3816, 0.3533], ["Si", 0.3517, 0.1268, 0.3608], ["Ge", 0.1251, 0.8656, 0.3583], ["Si", 0.3844, 0.6279, 0.3497], ["Ge", 0.6287, 0.3671, 0.3558], ["Si", 0.8842, 0.127, 0.3553], ["Ge", 0.6173, 0.8861, 0.354], ["Si", 0.8678, 0.6314, 0.3564], ["Si", 0.0024, 0.2494, 0.3141], ["Ge", 0.2468, 0.9984, 0.3161], ["Si", 0.9982, 0.7466, 0.3159], ["Ge", 0.252, 0.5025, 0.3134], ["Si", 0.4905, 0.244, 0.3179], ["Ge", 0.7531, 0.0062, 0.3148], ["Si", 0.505, 0.7549, 0.3125], ["Ge", 0.7511, 0.5002, 0.3147], ["Si", 0.1236, 0.1264, 0.2753], ["Si", 0.3764, 0.3736, 0.2753], ["Si", 0.1236, 0.6264, 0.2753], ["Si", 0.3764, 0.8736, 0.2753], ["Si", 0.6236, 0.1264, 0.2753], ["Si", 0.8764, 0.3736, 0.2753], ["Si", 0.6236, 0.6264, 0.2753], ["Si", 0.8764, 0.8736, 0.2753], ["Si", 0.9986, 0.0014, 0.2369], ["Si", 0.2514, 0.2486, 0.2369], ["Si", 0.9986, 0.5014, 0.2369], ["Si", 0.2514, 0.7486, 0.2369], ["Si", 0.4986, 0.0014, 0.2369], ["Si", 0.7514, 0.2486, 0.2369], ["Si", 0.4986, 0.5014, 0.2369], ["Si", 0.7514, 0.7486, 0.2369], ["Ge", 0.1236, 0.3736, 0.1975], ["Si", 0.3764, 0.1264, 0.1975], ["Ge", 0.1236, 0.8736, 0.1975], ["Si", 0.3764, 0.6264, 0.1975], ["Ge", 0.6236, 0.3736, 0.1975], ["Si", 0.8764, 0.1264, 0.1975], ["Ge", 0.6236, 0.8736, 0.1975], ["Si", 0.8764, 0.6264, 0.1975], ["Si", 0.9986, 0.2486, 0.1573], ["Ge", 0.2514, 0.0014, 0.1573], ["Si", 0.9986, 0.7486, 0.1573], ["Ge", 0.2514, 0.5014, 0.1573], ["Si", 0.4986, 0.2486, 0.1573], ["Ge", 0.7514, 0.0014, 0.1573], ["Si", 0.4986, 0.7486, 0.1573], ["Ge", 0.7514, 0.5014, 0.1573], ["Si", 0.1236, 0.1264, 0.118], ["Si", 0.3764, 0.3736, 0.118], ["Si", 0.1236, 0.6264, 0.118], ["Si", 0.3764, 0.8736, 0.118], ["Si", 0.6236, 0.1264, 0.118], ["Si", 0.8764, 0.3736, 0.118], ["Si", 0.6236, 0.6264, 0.118], ["Si", 0.8764, 0.8736, 0.118], ["Si", 0.9998, 0.0036, 0.0784], ["Si", 0.2478, 0.2481, 0.0795], ["Si", 0.0023, 0.4985, 0.0787], ["Si", 0.2522, 0.7438, 0.0797], ["Si", 0.5069, 0.9957, 0.0788], ["Si", 0.7518, 0.2462, 0.0796], ["Si", 0.4991, 0.5047, 0.0793], ["Si", 0.7448, 0.7546, 0.0781], ["Ge", 0.1157, 0.3614, 0.0376], ["Si", 0.3874, 0.1328, 0.0433], ["Ge", 0.1298, 0.8718, 0.0409], ["Si", 0.3744, 0.6246, 0.0379], ["Ge", 0.6189, 0.369, 0.0424], ["Si", 0.8752, 0.1288, 0.0374], ["Ge", 0.6007, 0.8545, 0.0334], ["Si", 0.8763, 0.6278, 0.0416], ["Si", 0.9634, 0.2744, 0.9956], ["Ge", 0.2751, 0.9971, 0.0055], ["Si", 0.9814, 0.7694, 0.0042], ["Ge", 0.2698, 0.467, 0.0015], ["Si", 0.4858, 0.2649, 0.0001], ["Ge", 0.7551, 0.9838, 0.0009], ["Si", 0.4046, 0.7632, 0.987], ["Ge", 0.7555, 0.4877, 0.005], ["O", 0.7599, 0.0029, 0.9484], ["O", 0.0101, 0.2323, 0.9529], ["O", 0.7118, 0.1336, 0.6621], ["O", 0.8854, 0.8924, 0.7927], ["O", 0.2869, 0.7424, 0.8087], ["O", 0.0438, 0.7748, 0.4585], ["O", 0.7625, 0.7201, 0.9225], ["Hf", 0.6416, 0.1129, 0.4692], ["Nb", 0.6228, 0.6266, 0.9205], ["O", 0.3253, 0.9373, 0.7618], ["Nb", 0.7513, 0.5914, 0.7934], ["O", 0.8016, 0.9113, 0.8722], ["Hf", 0.3801, 0.6402, 0.5407], ["O", 0.5427, 0.9541, 0.6113], ["O", 0.4181, 0.5057, 0.856], ["O", 0.7371, 0.2117, 0.4332], ["Hf", 0.0802, 0.4819, 0.7748], ["O", 0.8813, 0.3801, 0.4056], ["O", 0.3949, 0.9172, 0.9768], ["O", 0.6166, 0.7003, 0.6362], ["Nb", 0.7064, 0.1601, 0.7171], ["Hf", 0.4581, 0.7845, 0.6374], ["Nb", 0.8579, 0.5682, 0.5138], ["Nb", 0.6739, 0.6536, 0.5864], ["O", 0.827, 0.5968, 0.8427], ["O", 0.7445, 0.9923, 0.73], ["O", 0.5642, 0.8302, 0.738], ["O", 0.617, 0.6481, 0.4014], ["O", 0.1521, 0.5388, 0.8833], ["O", 0.4248, 0.471, 0.7259], ["O", 0.4074, 0.7752, 0.5823], ["O", 0.8751, 0.413, 0.4912], ["O", 0.4895, 0.7273, 0.9497], ["O", 0.2449, 0.7149, 0.5094], ["Hf", 0.5511, 0.3874, 0.8446], ["O", 0.5915, 0.0503, 0.5231], ["Hf", 0.1634, 0.6588, 0.9303], ["O", 0.8597, 0.3761, 0.9855], ["Hf", 0.4491, 0.1759, 0.54], ["O", 0.075, 0.3029, 0.7812], ["O", 0.3557, 0.6591, 0.6638], ["O", 0.2592, 0.6733, 0.4282], ["O", 0.5455, 0.7487, 0.8828], ["O", 0.4996, 0.5026, 0.4323], ["O", 0.5347, 0.2556, 0.4878], ["Nb", 0.7336, 0.8658, 0.7685], ["Nb", 0.9774, 0.5735, 0.8665], ["O", 0.5632, 0.2519, 0.8824], ["Hf", 0.0491, 0.3799, 0.4743], ["O", 0.3096, 0.2335, 0.7428], ["O", 0.5715, 0.2051, 0.5856], ["O", 0.2722, 0.9985, 0.9057], ["O", 0.776, 0.6997, 0.7512], ["Nb", 0.2812, 0.9106, 0.8152], ["O", 0.3851, 0.3605, 0.9839], ["Hf", 0.4078, 0.8604, 0.9084], ["O", 0.5299, 0.1037, 0.7284], ["O", 0.0339, 0.5661, 0.5055], ["O", 0.6787, 0.7503, 0.8133], ["O", 0.0452, 0.5222, 0.4326], ["O", 0.956, 0.3727, 0.8488], ["O", 0.6643, 0.5425, 0.9663], ["O", 0.287, 0.7313, 0.8909], ["O", 0.2529, 0.1073, 0.8134], ["Nb", 0.5726, 0.1144, 0.6289], ["O", 0.16, 0.5364, 0.7254], ["Nb", 0.9507, 0.3087, 0.9009], ["O", 0.886, 0.4671, 0.7788], ["O", 0.9871, 0.9931, 0.4398], ["O", 0.6377, 0.5032, 0.8869], ["Nb", 0.2317, 0.3589, 0.5433], ["O", 0.1216, 0.9146, 0.834], ["Hf", 0.5165, 0.902, 0.5473], ["O", 0.2255, 0.4529, 0.4839], ["Nb", 0.2697, 0.2604, 0.794], ["Nb", 0.3038, 0.5266, 0.6953], ["Hf", 0.5708, 0.6525, 0.4651], ["O", 0.8179, 0.5697, 0.5673], ["O", 0.9403, 0.4739, 0.9136], ["O", 0.2707, 0.5151, 0.5622], ["O", 0.0171, 0.7379, 0.9596], ["O", 0.4999, 0.7727, 0.5057], ["O", 0.4237, 0.2953, 0.8123], ["Nb", 0.1377, 0.0831, 0.9207], ["Nb", 0.4564, 0.9465, 0.7278], ["O", 0.6152, 0.3048, 0.7129], ["O", 0.6992, 0.5747, 0.4911], ["O", 0.8656, 0.7427, 0.5017], ["O", 0.1042, 0.2166, 0.8885], ["O", 0.0082, 0.9789, 0.9059], ["O", 0.8282, 0.223, 0.7492], ["Hf", 0.4341, 0.2886, 0.7058], ["O", 0.378, 0.018, 0.5481], ["O", 0.1766, 0.0759, 0.9731], ["O", 0.199, 0.5095, 0.9584], ["O", 0.8786, 0.8706, 0.9893], ["O", 0.4148, 0.9111, 0.6777], ["O", 0.2385, 0.4495, 0.8034], ["O", 0.4515, 0.5404, 0.4981], ["O", 0.5341, 0.0291, 0.4338], ["O", 0.0762, 0.315, 0.5293], ["Hf", 0.404, 0.3845, 0.4683], ["O", 0.2667, 0.7423, 0.9688], ["O", 0.7292, 0.3069, 0.8201], ["O", 0.808, 0.2241, 0.9041], ["O", 0.6157, 0.5032, 0.7978], ["O", 0.5626, 0.1949, 0.9667], ["O", 0.7233, 0.7726, 0.4421], ["O", 0.322, 0.2634, 0.5059], ["Hf", 0.2726, 0.591, 0.8426], ["O", 0.3098, 0.3818, 0.67], ["Nb", 0.1476, 0.6553, 0.4709], ["Hf", 0.6397, 0.1426, 0.9183], ["Hf", 0.6242, 0.8837, 0.8518], ["O", 0.3818, 0.8654, 0.4071], ["O", 0.3199, 0.2631, 0.5761], ["O", 0.9231, 0.1341, 0.8251], ["Hf", 0.9497, 0.966, 0.8397], ["O", 0.7811, 0.9894, 0.4801], ["O", 0.9942, 0.7251, 0.8903], ["O", 0.6392, 0.9708, 0.8016], ["O", 0.8625, 0.864, 0.4013], ["O", 0.6734, 0.7993, 0.5632], ["O", 0.5601, 0.9863, 0.9], ["O", 0.3447, 0.3287, 0.4183], ["O", 0.5446, 0.5736, 0.5683], ["Hf", 0.8775, 0.8559, 0.9271], ["Nb", 0.8777, 0.2842, 0.8008], ["O", 0.1202, 0.26, 0.4349], ["Nb", 0.8721, 0.8642, 0.4616], ["O", 0.4167, 0.9122, 0.8478], ["O", 0.4516, 0.178, 0.6581], ["O", 0.0651, 0.6016, 0.8185]]}, "definitions": "The barrier for holes is the channel's valence edge less the insulator's, and that for electrons is the insulator's conduction edge less the channel's. By our own rule, the glass's valence edge passes over one filled level for every 20 anions, which in oxides usually puts it 0.2 to 0.7 eV under the highest, and with nitrogen can put it further. Its conduction edge passes over up to as many empty levels that are spread over fewer than ten atoms.", "run_times": ["r²SCAN and HSE06 on the channel's crystal in our DFT code (8 atoms): 120 s on 16 vCPUs (Intel Xeon).", "melt, quench and vibrations of the glass with PET-MAD, 6 runs (104 atoms): 812 to 905 s each on 4 vCPUs (Intel Xeon).", "r²SCAN relaxation of the glass in our DFT code, 6 runs (104 atoms): 256 to 833 s each on 16 vCPUs (AMD EPYC, Intel Xeon).", "levels of the glass in our DFT code, once with HSE06 and twice with dielectric-dependent PBE0, 6 runs (104 atoms): 394 to 778 s each on 16 vCPUs (AMD EPYC, Intel Xeon).", "melt and quench of the insulator on the channel with PET-MAD, 10 runs (221 atoms): 998 to 1,683 s each on 16 vCPUs (AMD EPYC).", "r²SCAN relaxation of the stack in our DFT code, 10 runs (221 atoms): 234 to 936 s each on 16 vCPUs (AMD EPYC, Intel Xeon)."]}